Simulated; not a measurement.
{"formula": "Pd5TlSb", "space_group": "P4/mmm", "property": "orbital make-up of the electronic states", "method": {"name": "r²SCAN, with Löwdin's projections of the states", "program": "our DFT code", "known_error": "In our tests on 61 crystals, our DFT code and VASP agreed within 0.05 eV on a centre and 1 point on a share nine times in ten, but another choice of orbitals often changes a share by 10 to 60% of itself, and typically moves a centre by 0.1 eV, or by 0.3 for an early metal's d and 0.7 for a metal's p."}, "notes": ["Our DFT code projects the states on free atoms' orbitals, made orthogonal by Löwdin's method, and our own script averages over energy, so counts and shares are approximate.", "A shell's centre is the mean energy of the middle 80% of its filled states, over all its element's atoms, and its marks are the means around their 10% and 90% points. Its count includes its share of the bonds, so a formally empty shell has one too.", "Energies are from the Fermi level, and states are counted down to −12 eV, or −17 for Tl 6s, Tl 6p, Sb 5s and Sb 5p. A shell may have gaps between its marks, so its centre is a mean and needn't be a level. Weight in a distant band can pull a mark far out, and the centre too.", "Densities of states are of both spins, and are converged to about 5%, except beside narrow peaks and in dips. Those at the Fermi level are averaged over about 0.1 eV, so beside a steep edge they take in its tail.", "The rest of the states lies in shells that aren't named, such as most elements' outer s, or in no orbital, as between the atoms. Most metals' empty p shells aren't projected on, so their neighbours' counts and shares take in part of that weight.", "These states are calculated without spin–orbit coupling, which would split Sb 5p and Tl 6p."], "values": {"filled_shells": {"Pd 4d": {"electrons_per_atom": 9.4, "centre_eV": -2.92, "lower_mark_eV": -4.7, "upper_mark_eV": -1.4}, "Tl 6s": {"electrons_per_atom": 1.3, "centre_eV": -7.09, "lower_mark_eV": -8.6, "upper_mark_eV": -1.2}, "Tl 6p": {"electrons_per_atom": 1.9, "centre_eV": -3.67, "lower_mark_eV": -5.8, "upper_mark_eV": -1.2}, "Sb 5s": {"electrons_per_atom": 1.5, "centre_eV": -10.59, "lower_mark_eV": -11.3, "upper_mark_eV": -4.8}, "Sb 5p": {"electrons_per_atom": 3.3, "centre_eV": -4.3, "lower_mark_eV": -5.9, "upper_mark_eV": -0.9}}, "states_at_the_fermi_level_per_eV_per_atom": 0.17, "mean_states_per_eV_per_atom_in_ranges_from_the_fermi_level": {"−1.5 to 0 eV": 0.64, "−0.3 to 0 eV": 0.14, "0 to 0.3 eV": 0.22, "0 to 1.5 eV": 0.37}, "shares_at_the_fermi_level_percent": {"Pd 4d": 45, "Sb 5p": 26, "Tl 6p": 13, "Tl 6s": 3, "Sb 5s": 2, "the rest": 11}, "states_at_the_fermi_level_per_eV_per_atom_of_its_element": {"Pd 4d": 0.11, "Tl 6s": 0.04, "Tl 6p": 0.16, "Sb 5s": 0.022, "Sb 5p": 0.31}}, "structure": {"cell": {"a": 4.097, "c": 7.354}, "sites": [["Pd", "1a", 0, 0, 0], ["Pd", "4i", 0, 0.5, 0.274], ["Tl", "1c", 0.5, 0.5, 0], ["Sb", "1b", 0, 0, 0.5]], "relaxed_in": "r²SCAN", "starting_structure": "a calculated one from the Open Quantum Materials Database"}, "ground_state": {"method": "r²SCAN", "program": "our DFT code", "energy_above_hull_meV_per_atom": 0, "magnetic_order": "none"}, "notes_on_the_results": {"notes": ["Within 1.5 eV of the Fermi level the density of states, per eV and atom and averaged over about 0.1 eV, is highest (1.35) at −1.25 eV. Within 1.5 eV of the Fermi level it is lowest (0.14) at −0.15 eV."]}, "run_times": {"this_property": ["Our DFT code, r²SCAN single point with density of states (7 atoms, 405 k-points, 2,304-point k-mesh for the density of states): 52 s on 4 vCPUs (Intel Xeon)."]}}